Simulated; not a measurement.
{"formula": "NiHf2S4", "space_group": "Cm", "property": "piezoelectric response", "method": {"name": "r²SCAN, from the Berry phases and stresses of strained cells, the Born charges and the vibrations at Γ, at 0 K", "program": "dft", "known_error": "In our tests of r²SCAN on three crystals like wurtzite, d₃₃ was 2 to 20% from the measured one, and a soft crystal's coefficients, or those whose electrons' and atoms' parts largely cancel, can be much further off."}, "notes": ["The coefficients are the independent ones of one domain, in Voigt's notation, with x along a and y in the plane of a and b. e is for a held strain, and d for a free crystal. Both change sign in the inverted crystal.", "The values leave out spin–orbit coupling."], "caution": "Some of these results are doubtful; see the notes after them.", "structure": {"cell": {"a": 13.202, "b": 3.657, "c": 6.251, "beta": 118.33}, "sites": [["Ni", "2a", 0, 0, 0], ["Hf", "2a", 0.1776, 0, 0.5025], ["Hf", "2a", 0.6718, 0, 0.0093], ["S", "2a", 0.0508, 0, 0.7089], ["S", "2a", 0.3012, 0, 0.2972], ["S", "2a", 0.5464, 0, 0.2173], ["S", "2a", 0.8017, 0, 0.798]], "relaxed_in": "r²SCAN", "starting_structure": "a guess, made by putting other elements into another crystal's structure, and relaxing or resizing it with learned potentials"}, "values": {"largest_longitudinal_e_C_per_m2": null, "largest_longitudinal_d_pC_per_N": null, "largest_shear_d_pC_per_N": null, "size_of_hydrostatic_d_pC_per_N": null, "largest_longitudinal_g_mV_m_per_N": null, "largest_thickness_coupling_k2_percent": null, "largest_shear_thickness_coupling_k2_percent": null, "largest_clamped_film_e31f_C_per_m2": null, "largest_harvesting_figure_GPa": null, "e_C_per_m2": null, "d_pC_per_N": null}, "ground_state": {"method": "r²SCAN", "program": "dft", "energy_above_hull_meV_per_atom": 13, "magnetic_order": "none"}, "notes_on_the_results": {"notes": ["The numbers that follow are only as calculated, and are too unsure to count as results. In r²SCAN the least direct gap is only 0.29 eV, under our limit of 0.3 eV, below which the response to a field may not be converged.", "Piezoelectric stress coefficients, with x along a and y in the plane of a and b: e₁₁ = 0.00, e₁₂ = 0.25, e₁₃ = 0.18, e₁₅ = −0.08, e₂₄ = −0.24, e₂₆ = 0.05, e₃₁ = 0.15, e₃₂ = −0.13, e₃₃ = −0.19 and e₃₅ = 0.12 C/m².", "Elastic constants, with the atoms free and no field: C₁₁ = 123, C₁₂ = 30.8, C₁₃ = 57.0, C₂₂ = 183, C₂₃ = 56.5, C₃₃ = 136, C₄₄ = 64.0, C₅₅ = 53.5, C₆₆ = 31.3, C₁₅ = −1.2, C₂₅ = 2.7, C₃₅ = −20.3 and C₄₆ = −8.1 GPa.", "The longitudinal e is largest in size along (x, y, z) = (−0.33, 0.66, 0.68), at −0.35 C/m². Of that, 0.00 comes from the electrons with the atoms held, and −0.35 from the atoms' shifts, which follow the vibration at 118 cm⁻¹ (69% Ni, 19% Hf and 12% S, by kinetic energy).", "A plate's most nearly longitudinal thickness vibration has a coupling k² of up to 0.3%, with the plate's normal along (x, y, z) = (−0.43, 0.66, 0.61). Along it, the static permittivity with the cell held is 31.6, and the stiffness against stretching is 172 GPa. A shear thickness vibration's k² is up to 0.3%, with the normal along b. Its motion is along (x, y, z) = (−0.23, 0.00, 0.97), with an e of 0.25 C/m² in size and a stiffness at zero field of 65.9 GPa. The static permittivity along that normal is 32.6.", "In a film that its substrate holds in the plane, the transverse coefficient e₃₁,f, which is the charge on its faces for a stretch in the plane, is up to 0.27 C/m² in size, with the film's normal along (x, y, z) = (−0.29, 0.00, 0.96). With that normal, e₃₁,f is +0.27 C/m² for a stretch along (x, y, z) = (0.96, 0.00, 0.29), against −0.09 for one across that. Of the +0.27, −0.06 comes from the electrons with the atoms held, and +0.33 from the atoms' shifts, to which the vibration at 127 cm⁻¹ (64% Hf, 22% Ni and 13% S, by kinetic energy) gives +0.62. The harvesting figure e₃₁,f²/ε is up to 0.43 GPa, with the normal along a, where e₃₁,f is 0.25 C/m² in size and the film's relative permittivity is 16.6.", "In size, the largest longitudinal d is 2.5 pC/N, along (x, y, z) = (−0.22, 0.58, 0.78). The largest voltage coefficient g of a plate with electrodes on its faces, which is d over the free crystal's permittivity, both along its normal, is 8.9 mV m/N, along (x, y, z) = (−0.18, 0.54, 0.83). The largest shear coefficient of any cut is 4.3 pC/N in size, with the field along (x, y, z) = (−0.77, 0.21, 0.60), and the shear in a plane that contains the field. The hydrostatic coefficient, which is the polarisation that an equal pressure on all sides gives, is 1.4 pC/N in size.", "The remaining notes are on the crystal's structure and ground state.", "In r²SCAN, a gap as narrow as this crystal's is often half the real one, or less."]}, "run_times": {"this_property": ["r²SCAN DFPT Γ-point phonons, permittivity and Born charges with their ground state (7 atoms, 288 k-points, further k-points of its own for the field's response): 92 s on 16 vCPUs (AMD EPYC).", "r²SCAN single point with Berry-phase polarisation, 9 runs (7 atoms, 1,352 k-points): 21 to 60 s each on 16 vCPUs (AMD EPYC), summing to 5.3 min.", "Together these used 1.8 vCPU-hours."]}}